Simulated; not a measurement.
{"formula": "LaIrSn2", "space_group": "Immm", "property": "plasma frequency and Fermi velocity", "method": {"name": "r²SCAN", "program": "The DFT code and BoltzTraP2 26.3.1", "known_error": "In our tests on 28 metals, its plasma frequencies missed the measured ones by 13% in the median and were mostly too high, most of all in the magnets Fe and FeSn, at 1.7 and 2.6 times the measured."}, "notes": ["BoltzTraP2 interpolated the bands from 1776 irreducible k-points. The sums over the Fermi surface are at 300 K, without spin–orbit coupling. The plasma frequency is Drude's, unscreened. All electrons are taken to have one mean free path λ, which isn't calculated. Correlations that make electrons heavier are left out."], "structure": {"cell": {"a": 4.682, "b": 9.68, "c": 17.301}, "sites": [["La", "4g", 0, 0.235, 0], ["La", "4i", 0, 0, 0.209], ["Ir", "8l", 0, 0.2502, 0.3535], ["Sn", "4i", 0, 0, 0.4164], ["Sn", "4j", 0.5, 0, 0.081], ["Sn", "8l", 0, 0.339, 0.1984]], "relaxed_in": "r²SCAN", "starting_structure": "a calculated one from the Alexandria database"}, "values": {"plasma_frequency_eV": 2.76, "rms_fermi_velocity_1e5_m_per_s": 4.3, "resistivity_times_mean_free_path_1e-16_ohm_m2": 29.9, "lowest_plasma_frequency_eV": 1.76, "highest_plasma_frequency_eV": 4.04, "resistivity_times_mean_free_path_along_best_axis_1e-16_ohm_m2": 14.9, "resistivity_times_mean_free_path_along_worst_axis_1e-16_ohm_m2": 63.5}, "ground_state": {"method": "r²SCAN", "program": "dft", "energy_above_hull_meV_per_atom": 0, "magnetic_order": "none"}, "notes_on_the_results": {"notes": ["The plasma frequency is 4.04 eV along a, 1.82 along c and 1.76 along b, with a root mean square of 2.76. On their own k-mesh, these sums have 0.39 states per eV and atom at the Fermi level.", "The resistivity times λ is 14.9 × 10⁻¹⁶ Ω m² along a, 58.0 along c and 63.5 along b, with a harmonic mean of 29.9."]}, "run_times": {"this_property": ["r²SCAN single point with band energies, 10 runs (16 atoms, 135 k-points): from 16 s (bands at 98 k-points) to 1.7 min (bands at 888 k-points) on 16 vCPUs (AMD EPYC), summing to 9.8 min.", "BoltzTraP2, band interpolation and Boltzmann transport, 5 runs (16 atoms, 7 bands): from 3 s (48 irreducible k-points) to 15 s (1,776 irreducible k-points) on 4 vCPUs (Intel Xeon), summing to 28 s.", "Together these used 2.6 vCPU-hours."]}}